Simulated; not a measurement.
{"formula": "BaY2O4", "space_group": "Fd-3m", "property": "band gap under pressure", "method": {"name": "r²SCAN, from cells of slightly less and more volume with the shape and atoms relaxed, at 0 K", "program": "dft", "known_error": "In our tests of r²SCAN on nine mostly stiff crystals without moments, the gap's dE/d ln V was on average 1.0 eV from the measured one and its dE/dP 7 meV per GPa, though a soft crystal's error per GPa can be many times that."}, "notes": ["The remaining notes are on the crystal's structure and ground state.", "The gap in r²SCAN is typically 20 to 30% too narrow, by our tests."], "caution": "The crystal's structure or ground state is in some doubt; see the notes after the results.", "values": {"gap_slope_with_pressure_meV_per_GPa": 30.1, "gap_slope_with_log_volume_eV": -3.37, "least_direct_gap_slope_with_log_volume_eV": -2.92, "hydrostatic_bulk_modulus_GPa": 112}, "structure": {"origin_choice": 2, "cell": {"a": 9.956}, "sites": [["Ba", "8a", 0.125, 0.125, 0.125], ["Y", "16d", 0.5, 0.5, 0.5], ["O", "32e", 0.2706, 0.2706, 0.2706]], "relaxed_in": "r²SCAN", "starting_structure": "a calculated one from the Open Quantum Materials Database"}, "ground_state": {"method": "r²SCAN", "program": "dft", "energy_above_hull_meV_per_atom": 31, "band_gap_eV": 3.89, "magnetic_order": "none"}, "notes_on_the_results": {"notes": ["With 2% less and more volume (steps of 0.02 in ln V), and the shape and atoms relaxed, the pressure changes by +2.34 and −2.14 GPa, which is a bulk modulus of 112 GPa.", "The r²SCAN gap changes by +66 meV when squeezed and by −69 meV when stretched, so dE/d ln V is −3.37 eV and dE/dP is 30.1 meV per GPa.", "The least direct gap changes by +57 meV when squeezed and by −60 meV when stretched, so its dE/d ln V is −2.92 eV and its dE/dP is 26.1 meV per GPa.", "The remaining notes are on the crystal's structure and ground state.", "The crystal lies 31 meV per atom above another structure of this formula, one from the Materials Project in space group Pnma."]}, "run_times": {"this_property": ["r²SCAN relaxation in a fixed cell, 3 runs (14 atoms, 6×6×6 k-mesh): from 6 s (1 step) to 10 s (3 steps) on 16 vCPUs (AMD EPYC), summing to 23 s.", "r²SCAN single point with band energies, 3 runs (14 atoms, 4×4×4 k-mesh): from 7 s (bands at 8 k-points) to 12 s (bands at 22 k-points) on 4 vCPUs (AMD EPYC), summing to 27 s.", "Together these used 7.9 vCPU-minutes."]}}